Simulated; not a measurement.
{"formula": "CaMg4Ag", "space_group": "Pmma", "property": "surface energy and work function", "of": {"face": "(1 0 0)", "terminations": ["CaMgAg, with Mg at 1.68 Å beneath it as cut", "Mg, with Mg at 0.52 Å and Mg at 1.05 Å beneath it as cut"]}, "method": {"name": "r²SCAN on a slab", "program": "dft", "known_error": "In our r²SCAN tests, work functions were 0.2 eV too low on average and up to 0.7 (37 faces of 16 crystals), and five elements' mean surface energies within 21% of measurement; compounds' are untested."}, "notes": ["The surface stress is rough: in our test on one face of a metal, it went from 0.8 to 1.9 N/m with the mesh and the thickness.", "The slab's two sides differ, so its energy and stress are their means, and any pair of numbers is in the order of the terminations.", "The slab is bare and stoichiometric. A learned potential (PET-OMat) chose its cut and starting positions, from which r²SCAN relaxed it, with its middle held. A reconstruction may have been missed, and no other thickness was tried."], "values": {"mean_surface_energy_J_per_m2": 0.84, "work_function_eV": [3.41, 3.58], "mean_tensile_surface_stress_averaged_over_directions_N_per_m": 0.4, "outer_atoms_move_out_from_slab_middle_A": [{"Ca": -0.21, "Mg": 0.03, "Ag": -0.02}, {"Mg": -0.2}]}, "structure": {"cell": {"a": 8.807, "b": 4.337, "c": 7.694}, "sites": [["Ca", "2e", 0.25, 0, 0.3966], ["Mg", "2a", 0, 0, 0], ["Mg", "2f", 0.25, 0.5, 0.0485], ["Mg", "4j", 0.0594, 0.5, 0.6974], ["Ag", "2e", 0.25, 0, 0.7954]], "relaxed_in": "r²SCAN", "starting_structure": "a calculated one from the Alexandria database", "slab": {"atoms": 24, "thickness_A": 17.6, "surface_cell": {"a": 4.34, "b": 7.69, "gamma": 90.0}}}, "ground_state": {"method": "r²SCAN", "program": "dft", "energy_above_hull_meV_per_atom": 18, "magnetic_order": "none"}, "notes_on_the_results": {"notes": ["The cut breaks 15.0 Ca–Mg (3.56 to 3.76 Å), 15.0 Mg–Mg (3.11 to 3.36 Å) and 9.0 Mg–Ag (2.71 to 2.84 Å) bonds per nm², for the two new faces together.", "Another cut of this face gives 0.84 J/m², as the mean of its two sides.", "Another cut of this face gives 0.85 J/m²."]}, "run_times": {"this_property": ["The learned potential PET-OMat, first guess at the structure, which DFT may not use (12 atoms): 8 s on 4 vCPUs (AMD EPYC).", "The learned potential PET-OMat, screening and relaxations of candidate slabs, 3 runs (at most 112 atoms): from 34 s (1 face) to 3.2 min (13 faces) on 16 vCPUs (AMD EPYC), summing to 4.7 min.", "r²SCAN relaxation in a fixed cell, 6 runs (cell with vacuum): from 43 s (24 atoms, 45 k-points, 4 steps) to 2.9 min (48 atoms, 27 k-points, 4 steps) on 16 vCPUs, summing to 8.1 min.", "r²SCAN single point, 11 runs: from 24 s (12 atoms, 832 k-points) to 3.6 min (48 atoms, 52 k-points, cell with vacuum) on 16 vCPUs (Intel Xeon), summing to 15 min.", "Together these used 7.5 vCPU-hours.", "These runs were for 6 cuts of its faces together."]}}